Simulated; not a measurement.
{"formula": "BaAg2SnSe4", "space_group": "I222", "property": "Seebeck coefficient against doping and temperature", "of": {"carriers": "holes"}, "method": {"name": "Boltzmann equation at a constant relaxation time, on r²SCAN's bands with spin–orbit coupling and without rVV10", "program": "The DFT code and BoltzTraP2 26.3.1", "known_error": "In our tests on 18 doped crystals with gaps under 1 eV in r²SCAN, it missed 76 measured coefficients by 24 μV/K in the median, and nine in ten by under 100."}, "notes": ["BoltzTraP2 interpolated the bands from 136 k-points that symmetry leaves distinct, and misses further points near the edges by about 1 meV.", "Each mass is that of one parabolic band with as many holes and the same conductivity or Seebeck coefficient. Those are of the holes alone, and count the undoped crystal's own among them.", "The values without an axis are for grains of all orientations side by side.", "While one sign of carrier conducts, the coefficient depends on how the relaxation time changes with energy, and not on its length. The second set of values has scattering in proportion to the density of states, which in doped crystals missed measurements by more, nearly always falling short, and sometimes had the wrong sign.", "The highest power factor is sought among the dopings of 10¹⁷ to 10²¹ per cm³ that give the coefficient the carriers' own sign, and leave the Fermi level within 0.5 eV of the gap.", "Doping only moves the Fermi level in the static crystal's bands, which is crude at 10²¹ per cm³. Phonon drag and polarons are left out, and whether the crystal can be so doped or so heated isn't calculated.", "The remaining notes are on the crystal's structure and ground state.", "r²SCAN+rVV10 puts Cu's and Ag's filled d levels too high, so such a compound's gap is typically 0.6 to 1.1 eV too narrow, and can close."], "caution": "Some of these results are doubtful; see the notes after them.", "structure": {"cell": {"a": 7.14, "b": 7.463, "c": 8.339}, "sites": [["Ag", "4i", 0, 0, 0.3208], ["Ba", "2b", 0.5, 0, 0], ["Sn", "2d", 0, 0.5, 0], ["Se", "8k", 0.205, 0.3019, 0.1738]], "relaxed_in": "r²SCAN+rVV10", "starting_structure": "a measured one from the Crystallography Open Database"}, "values": {"net_doping_per_cm3": [1e+18, 1e+19, 1e+20, 1e+21], "seebeck_coefficient_microvolt_per_K": {"300 K": [374, 186, 57, null], "600 K": [385, 271, 108, null], "900 K": [87, 285, 148, null]}, "seebeck_coefficient_with_scattering_by_density_of_states_microvolt_per_K": {"300 K": [322, 142, 31, null], "600 K": [310, 218, 65, null], "900 K": [45, 225, 96, null]}, "seebeck_coefficient_by_axis_microvolt_per_K": {"a": {"300 K": [374, 186, 57, null], "600 K": [361, 271, 108, null], "900 K": [21, 274, 149, null]}, "b": {"300 K": [374, 187, 57, null], "600 K": [410, 272, 107, null], "900 K": [181, 298, 147, null]}, "c": {"300 K": [372, 185, 57, null], "600 K": [375, 270, 108, null], "900 K": [43, 278, 149, null]}}, "conductivity_over_relaxation_time_1e18_per_ohm_m_s": {"300 K": [0.074, 0.73, 6.5, null], "600 K": [0.079, 0.69, 6.3, null], "900 K": [0.29, 0.7, 6.0, null]}, "conductivity_over_relaxation_time_by_axis_1e18_per_ohm_m_s": {"a": {"300 K": [0.082, 0.8, 7.2, null], "600 K": [0.089, 0.76, 7.0, null], "900 K": [0.37, 0.79, 6.7, null]}, "b": {"300 K": [0.099, 0.98, 8.8, null], "600 K": [0.1, 0.93, 8.5, null], "900 K": [0.34, 0.94, 8.1, null]}, "c": {"300 K": [0.04, 0.39, 3.5, null], "600 K": [0.043, 0.37, 3.4, null], "900 K": [0.17, 0.38, 3.3, null]}}, "undoped_seebeck_coefficient_microvolt_per_K": {"300 K": -111, "600 K": -47, "900 K": 8}, "undoped_seebeck_coefficient_with_scattering_by_density_of_states_microvolt_per_K": {"300 K": -283, "600 K": -123, "900 K": -17}, "undoped_seebeck_coefficient_by_axis_microvolt_per_K": {"a": {"300 K": -237, "600 K": -130, "900 K": -61}, "b": {"300 K": 59, "600 K": 72, "900 K": 114}, "c": {"300 K": -152, "600 K": -85, "900 K": -40}}, "undoped_conductivity_over_relaxation_time_1e18_per_ohm_m_s": {"300 K": 0.00023, "600 K": 0.04, "900 K": 0.28}, "undoped_conductivity_over_relaxation_time_by_axis_1e18_per_ohm_m_s": {"a": {"300 K": 0.00031, "600 K": 0.052, "900 K": 0.37}, "b": {"300 K": 0.00026, "600 K": 0.044, "900 K": 0.32}, "c": {"300 K": 0.00014, "600 K": 0.023, "900 K": 0.17}}, "undoped_carriers_of_each_sign_per_cm3": {"300 K": 1400000000000000.0, "600 K": 2.5e+17, "900 K": 2.3e+18}, "fermi_level_below_the_valence_band_top_eV": {"300 K": [-0.05, 0.03, 0.18, null], "600 K": [-0.15, -0.02, 0.17, null], "900 K": [-0.2, -0.09, 0.14, null]}, "conductivity_mass_in_electron_masses": {"300 K": [0.38, 0.39, 0.43, null], "600 K": [0.41, 0.41, 0.45, null], "900 K": [0.43, 0.44, 0.47, null]}, "seebeck_mass_in_electron_masses": {"300 K": [0.39, 0.4, 0.42, null], "600 K": [0.4, 0.41, 0.42, null], "900 K": [0.42, 0.42, 0.43, null]}, "highest_power_factor_over_relaxation_time_1e10_W_per_m_K2_s": {"300 K": 2.7, "600 K": 7.5, "900 K": 13}, "doping_at_that_power_factor_per_cm3": {"300 K": 2e+19, "600 K": 6e+19, "900 K": 1e+20}, "seebeck_coefficient_at_that_power_factor_microvolt_per_K": {"300 K": 130, "600 K": 135, "900 K": 136}, "gap_of_these_bands_eV": 0.42}, "ground_state": {"method": "r²SCAN+rVV10", "program": "dft", "energy_above_hull_meV_per_atom": 0, "magnetic_order": "none"}, "notes_on_the_results": {"notes": ["The undoped crystal's own electrons and holes change the coefficient by 10 μV/K or more up to 10¹⁸ per cm³ at 600 K and up to 10¹⁹ at 900 K, and the second set's often at heavier doping and lower temperature too. Those values hang on the gap, and on giving electrons and holes the same relaxation time. r²SCAN usually makes a gap too narrow. HSE06 gives these bands a gap of 0.88 eV.", "The bands have a gap of 0.42 eV, against a gap of 0.42 eV without spin–orbit coupling.", "Within 0.3 eV of their top, the valence bands have maxima at the zone-boundary point k = (0, 0, 1) (one valley). Here k is in the reciprocal axes of the conventional cell. Valleys with a barrier of under 15 meV between them count as one.", "The undoped values hang on the gap, and the coefficient above all on the assumption that electrons and holes have the same relaxation time. At 900 K the two sets disagree even in its sign, so the bands alone don't settle it. At 300 K they hold only for a perfect crystal, since a real one's defects can outnumber so few carriers.", "A null Seebeck coefficient at one doping is where the Fermi level would lie over 0.5 eV beyond the gap, which wasn't calculated."]}, "run_times": {"this_property": ["r²SCAN single point, 2 runs (8 atoms): 7 s (45 k-points) and 13 s (192 k-points) on 4 vCPUs (AMD EPYC).", "r²SCAN single point with band energies, 2 runs (8 atoms, 108 k-points): 13 s (bands at 8 k-points) and 33 s (bands at 95 k-points) on 4 vCPUs (AMD EPYC).", "r²SCAN+SOC single point with band energies, 4 runs (8 atoms, 96 k-points): from 19 s (bands at 4 k-points) to 45 s (bands at 74 k-points) on 16 vCPUs (AMD EPYC), summing to 2.2 min.", "BoltzTraP2, band interpolation and Boltzmann transport (8 atoms, 6 bands, 136 irreducible k-points): 7 s on 4 vCPUs (Intel Xeon).", "BoltzTraP2, band interpolation and search for valleys (8 atoms, 6 bands, 136 irreducible k-points): 6 s on 4 vCPUs (Intel Xeon).", "Together these used 40 vCPU-minutes."]}}